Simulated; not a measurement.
{"formula": "CdGeAs2", "space_group": "I-42d", "property": "electric field gradients and quadrupole couplings", "method": {"name": "r²SCAN+rVV10", "program": "dft", "known_error": "In our tests on 74 crystals, 83 quadrupole couplings of various elements lay typically 10% from the measured ones, and within 25% four times in five, though small ones can be far off."}, "notes": ["The gradients are for atoms at rest. Vzz is the tensor's principal value of largest size. A coupling is the size of eQVzz/h, for the isotope's tabulated quadrupole moment Q (Stone, IAEA, INDC(NDS)-0833, 2021)."], "caution": "The crystal's structure or ground state is in some doubt; see the notes after the results.", "structure": {"cell": {"a": 5.956, "c": 11.243}, "sites": [["Cd", "4a", 0, 0, 0], ["Ge", "4b", 0, 0, 0.5], ["As", "8d", 0.2784, 0.25, 0.125]], "relaxed_in": "r²SCAN+rVV10", "starting_structure": "a calculated one from the Materials Project"}, "values": {"sites": {"Cd": {"Vzz_1e21_V_per_m2": 4.58, "asymmetry": 0.0}, "Ge": {"Vzz_1e21_V_per_m2": 0.32, "asymmetry": 0.0, "isotope": "73Ge", "quadrupole_coupling_size_MHz": 1.53, "highest_NQR_line_MHz": 0.254}, "As": {"Vzz_1e21_V_per_m2": -17.0, "asymmetry": 0.75, "Vzz_axis": "at 86° to its shortest bond (to Ge)", "isotope": "75As", "quadrupole_coupling_size_MHz": 128, "highest_NQR_line_MHz": 69.5}}}, "ground_state": {"method": "r²SCAN+rVV10", "program": "dft", "energy_above_hull_meV_per_atom": 0, "magnetic_order": "none"}, "notes_on_the_results": {"notes": ["By Löwdin's projections, As's p orbital along the axis of Vzz holds 1.59 electrons, and the two across it 1.18 each on average. These counts move charge from anions to cations, so they compare only between sites with like neighbours, and to about 0.03 electron. They can explain a change of tens of percent in a gradient, but no smaller one.", "The remaining notes are on the crystal's structure and ground state.", "In r²SCAN+rVV10, a gap as narrow as this crystal's is often half the real one, or less."]}, "run_times": {"this_property": ["r²SCAN+rVV10 single point with electric field gradients (8 atoms, 200 k-points): 19 s on 4 vCPUs (AMD EPYC).", "r²SCAN+rVV10 single point (8 atoms, 200 k-points): 35 s on 4 vCPUs (Intel Xeon).", "Together these used 3.6 vCPU-minutes."]}}